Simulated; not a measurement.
{"formula": "KLiPaS3", "space_group": "P2_1/m", "property": "band gap", "method": {"name": "HSE06, without phonons or spin–orbit coupling", "program": "dft", "known_error": "We have no test on such magnets, and in our tests on four magnetic dioxides of actinides HSE06 missed the measured gap by 0.3 eV on average."}, "notes": ["Whether the gap is direct is judged in the zone of the magnetic cell, which is twice as large as the crystal's primitive cell and folds its bands.", "Spin–orbit coupling, which is left out, splits a partly filled f shell, and may change this gap markedly.", "The remaining notes are on the crystal's structure and ground state.", "Few compounds of Pa have been made, so a missing competing phase is likelier than usual.", "A partly filled 5f shell has several states in r²SCAN, and a calculation can end in one that is up to 0.1 eV per atom above the lowest, with another gap and another ranking of the magnetic orders.", "r²SCAN puts the filled 5f levels of protactinium too high and the empty ones too low, so the real gap may be much wider than r²SCAN's.", "r²SCAN+rVV10 can choose the wrong magnetic order, or give one to a crystal that really has none."], "caution": "The crystal's structure or ground state is in some doubt; see the notes after the results.", "values": {"band_gap_eV": 2.1, "gap_type": "indirect, but nearly direct", "least_direct_gap_eV": 2.11, "band_gap_with_spin_orbit_eV": null}, "structure": {"cell": {"a": 8.669, "b": 4.116, "c": 8.929, "beta": 104.31}, "sites": [["K", "2e", 0.1995, 0.25, 0.2494], ["Li", "2e", 0.0789, 0.25, 0.5907], ["Pa", "2e", 0.6787, 0.25, 0.1608], ["S", "2e", 0.1246, 0.25, 0.8692], ["S", "2e", 0.5407, 0.25, 0.8407], ["S", "2e", 0.7997, 0.25, 0.4636]], "relaxed_in": "r²SCAN+rVV10", "starting_structure": "a calculated one from the Alexandria database"}, "ground_state": {"method": "r²SCAN+rVV10", "program": "dft", "energy_above_hull_meV_per_atom": 33, "band_gap_eV": 0.64, "band_gap_with_spin_orbit_eV": 0.49, "magnetic_order": "antiferromagnetic"}, "notes_on_the_results": {"notes": ["HSE06 with spin–orbit coupling isn't set up here for magnets. The change that the coupling makes in r²SCAN+rVV10 would leave a gap of 1.95 eV, but what it does to this partly filled shell there needn't hold in HSE06.", "The remaining notes are on the crystal's structure and ground state.", "The ground state's moments on protactinium are the spins alone, without the orbital moments that spin–orbit coupling brings. The real moments on protactinium, and their order, may be quite different, or they may vanish."]}, "run_times": {"this_property": ["HSE06 single point with band energies, 2 runs (24 atoms, 18 k-points, bands at 6 k-points, spin-polarised): 14 to 15 min each on 32 vCPUs (Intel Xeon).", "PBEsol+U single point, 2 runs (24 atoms, 6 k-points, spin-polarised): 31 s to 5.6 min each on 4 vCPUs (Intel Xeon).", "PBEsol+U search for the lowest filling of the orbitals (24 atoms, 6 k-points, spin-polarised, light settings): 5.0 min on 4 vCPUs (Intel Xeon).", "Together these used 16 vCPU-hours."]}}